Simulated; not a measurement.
{"property": "segregation of a dopant, solute or vacancy to a planar fault", "host": "Cu", "host_structure": "fcc", "fault": "extrinsic stacking fault on (1 1 1)", "guest": "Pd on a site of Cu", "series": ["Guests on sites of Cu at the extrinsic stacking fault on (1 1 1) in fcc Cu"], "definition": "A segregation energy is that of the cell with the guest at a site, less that with it at the reference, 12.4 Å from the fault's middle. A negative one means that the fault binds the guest.", "method": "r²SCAN, with plane waves and PAW, in a fixed periodic cell of 156 sites, in which the faults lie 27 Å apart and the guest 8.8 Å from its images. The learned potential PET-MAD, which knows no charge, relaxed 15 starts, with the guest or its neighbours pushed off each site. r²SCAN relaxed every atom, from each ideal site, keeping each start's symmetry. The plane waves faded out smoothly about a cutoff of 450 eV, with Gaussian smearing of 0.2 eV, and energies are taken to zero width. It was relaxed on 4×4×1 k-points, and its energy is on 7×7×2. The DFT code's search for lower electronic states ran on each final structure, on the coarser mesh, and included magnetic ones. PBEsol and RPBE repeated the main sites as single points on r²SCAN's structures, at 360 and 360 eV. The structures were scaled by 0.997 for PBEsol and 1.027 for RPBE, which brings the pure host to that functional's own volume. There is no spin–orbit coupling, and no vibration or temperature. Neighbours are listed out to 3.08 Å, or to 1.22 times the nearest one's distance if that is more.", "known_errors": "No segregation energy has been checked directly. The changes that they imply in an intrinsic fault's energy missed their check against four measured alloys of Cu and Ag, with 5 to 10% of solute: all fell, as measured, but the median error was 75% (8 mJ/m²), and the three of Cu fell too far. Wider or longer cells, or denser k-meshes, moved the energies of ten substitutional solutes in nonmagnetic elemental metals by 0.005 eV (5%) on average, and at most by 0.02. Larger cells weren't tried in compounds. A search with three times the starts and no symmetry changed one of 13 cases drawn at random, none of them an interstitial, by over 0.01 eV. That was Ni in TiN, by 0.06, which can leave its site in several directions. A metal's expansion is an estimate, corrected by the finer mesh's stress and a guessed stiffness, and can differ by 0.05 Å from its relaxed structure's.", "segregation_energy_on_the_site_nearest_the_fault's_middle_eV": {"r2SCAN": 0.008, "PBEsol": 0.011, "RPBE": 0.007}, "agreement": "A method is within 0.01 of zero, so the sign is unsure. They span 0.004, or 46% of their mean size.", "lowest_site_near_the_fault": {"height_ang": -2.07, "segregation_energy_eV": {"r2SCAN": 0.003, "PBEsol": 0.005, "RPBE": 0.004}}, "sites": [{"height_ang": 0.0, "segregation_energy_eV": {"r2SCAN": 0.008, "PBEsol": 0.011, "RPBE": 0.007}, "r2SCAN": {"without_the_guest": {"stacking": "cubic", "neighbours_ang": "12 Cu at 2.529", "bader_charge_e": 0.0}, "neighbours_ang": "6 Cu at 2.566, 6 Cu at 2.577", "move_off_the_site_ang": 0.0, "bader_charge_e": -0.41, "segregation_on_the_coarser_mesh_eV": -0.029}}, {"height_ang": -2.07, "segregation_energy_eV": {"r2SCAN": 0.003, "PBEsol": 0.005, "RPBE": 0.004}, "r2SCAN": {"without_the_guest": {"stacking": "hexagonal", "neighbours_ang": "12 Cu at 2.530", "bader_charge_e": 0.0}, "neighbours_ang": "6 Cu at 2.568, 6 Cu at 2.579", "move_off_the_site_ang": 0.0, "bader_charge_e": -0.41, "segregation_on_the_coarser_mesh_eV": -0.02}}, {"height_ang": -4.14, "segregation_energy_eV": {"r2SCAN": 0.003, "PBEsol": 0.004, "RPBE": 0.002}, "r2SCAN": {"without_the_guest": {"stacking": "cubic", "neighbours_ang": "9 Cu at 2.528, 3 Cu at 2.532", "bader_charge_e": 0.0}, "neighbours_ang": "6 Cu at 2.566, 3 Cu at 2.572, 3 Cu at 2.580", "move_off_the_site_ang": 0.01, "bader_charge_e": -0.41, "segregation_on_the_coarser_mesh_eV": -0.003}}, {"height_ang": -10.33, "segregation_energy_eV": {"r2SCAN": -0.001}, "r2SCAN": {"without_the_guest": {"stacking": "cubic", "neighbours_ang": "12 Cu at 2.528", "bader_charge_e": 0.0}, "neighbours_ang": "6 Cu at 2.566, 6 Cu at 2.575", "move_off_the_site_ang": 0.0, "bader_charge_e": -0.41, "segregation_on_the_coarser_mesh_eV": 0.0}}, {"height_ang": -12.39, "role": "the reference", "stands_at_eV": 0.0, "r2SCAN": {"without_the_guest": {"stacking": "cubic", "neighbours_ang": "12 Cu at 2.528", "bader_charge_e": 0.0}, "neighbours_ang": "6 Cu at 2.567, 6 Cu at 2.575", "move_off_the_site_ang": 0.0, "bader_charge_e": -0.41}}], "change_in_the_fault's_energy_for_each_percent_of_those_sites_mJ_per_m2": {"about": "It's an estimate for dilute guests spread at random, with no segregation. One part sums the energies on the 5 atomic planes of Cu nearest the fault, and is uncertain by about 0.7, from the reference alone. The other is from the fault's own stress, as each per cent changes the lattice by +0.118%, taken as alike along all axes.", "r2SCAN": 1.0, "its_parts": {"from_the_sites": 0.6, "from_the_lattice": 0.4}}, "relaxation_volume_at_the_reference_from_the_cell's_pressure_r2SCAN_ang3": 4.1, "clean_fault_r2SCAN": {"energy_mJ_per_m2": 52.7, "expansion_along_the_normal_ang": 0.01, "volume_for_each_site_ang3": 11.43}, "perfect_crystal_r2SCAN": {"space_group": "Fm-3m (225)", "unstrained_cell_to_which_the_indices_refer": {"a_ang": 3.576, "b_ang": 3.576, "c_ang": 3.576, "alpha": 90.0, "beta": 90.0, "gamma": 90.0}, "bulk_modulus_at_fixed_shape_and_sites_GPa": 162}, "structures_r2SCAN": {"about": "The atoms are those nearest the guest, in Å from it, with z along the fault's normal.", "cell_ang": [[7.585, -4.379, 0.0], [0.0, 8.759, 0.0], [0.0, 0.0, 26.848]], "at_a_height_of_0.0_ang": ["Pd 0.000 0.000 0.000", "Cu 1.283 2.222 0.000", "Cu 2.566 0.000 0.000", "Cu -1.283 -2.222 0.000", "Cu 1.283 -2.222 0.000", "Cu -2.566 0.000 0.000", "Cu -1.283 2.222 0.000", "Cu -1.283 -0.741 -2.108", "Cu 0.000 1.481 -2.108", "Cu -1.283 0.741 2.108", "Cu 1.283 -0.741 -2.108", "Cu 0.000 -1.481 2.108", "Cu 1.283 0.741 2.108", "Cu -2.527 -1.459 2.073", "Cu 2.527 1.459 -2.073", "Cu 2.527 -1.459 2.073", "Cu 0.000 -2.918 -2.073", "Cu 0.000 2.918 2.073", "Cu -2.527 1.459 -2.073", "Cu 0.000 0.000 -4.152", "Cu 0.000 0.000 4.152", "Cu 3.793 2.190 0.000", "Cu 0.000 4.379 0.000", "Cu 3.793 -2.190 0.000", "Cu -1.265 3.656 -2.078", "Cu -2.534 2.923 2.078", "Cu 2.534 -2.923 -2.078", "Cu 1.265 -3.656 2.078"], "at_the_reference": ["Pd 0.000 0.000 0.000", "Cu 1.283 2.223 0.000", "Cu 2.567 0.000 0.000", "Cu -1.283 -2.223 0.000", "Cu 1.283 -2.223 0.000", "Cu -2.567 0.000 0.000", "Cu -1.283 2.223 0.000", "Cu 1.285 0.742 -2.105", "Cu -1.285 -0.742 2.105", "Cu 1.285 -0.742 2.105", "Cu 0.000 -1.483 -2.105", "Cu 0.000 1.483 2.105", "Cu -1.285 0.742 -2.105", "Cu 2.524 1.457 2.069", "Cu -2.524 -1.457 -2.068", "Cu 0.000 -2.915 2.069", "Cu 2.524 -1.457 -2.068", "Cu -2.524 1.457 2.069", "Cu 0.000 2.915 -2.068", "Cu -3.793 -2.190 0.000", "Cu 0.000 4.379 0.000", "Cu 3.793 -2.190 0.000", "Cu 2.536 -2.924 2.074", "Cu 1.264 -3.658 -2.073", "Cu -1.264 3.658 2.074", "Cu -2.536 2.924 -2.073", "Cu 1.265 0.731 4.146", "Cu -1.265 -0.731 -4.147", "Cu 0.000 -1.461 4.146", "Cu 1.265 -0.731 -4.147"]}, "run_times": ["r²SCAN relaxation of the perfect crystal, in the DFT code (1 atoms): 12 s on 8 vCPUs (AMD EPYC).", "r²SCAN relaxation of a fault, with single points of it and of the perfect crystal, in the DFT code (13 atoms): 270 s on 16 vCPUs (AMD EPYC).", "a search of a guest's sites and forms on the learned potential PET-MAD (156 atoms): 82 s on 16 vCPUs (AMD EPYC).", "r²SCAN runs of the wide cell without a guest, in the DFT code, 2 runs (156 atoms): 121 to 492 s each on 16 vCPUs (Intel Xeon).", "r²SCAN relaxation and single point of a guest at one site, in the DFT code, 5 runs (156 atoms): 1,148 to 3,222 s each on 16 vCPUs (AMD EPYC, Intel Xeon, Intel Xeon 6975P-C).", "PBEsol search for the perfect crystal's volume, in the DFT code (1 atoms): 4 s on 8 vCPUs (AMD EPYC).", "PBEsol single points on r²SCAN's structures, in the DFT code, 4 runs (156 atoms): 369 to 3,500 s each on 16 vCPUs (AMD EPYC, AMD EPYC 9755, Intel Xeon).", "RPBE search for the perfect crystal's volume, in the DFT code (1 atoms): 6 s on 8 vCPUs (AMD EPYC).", "RPBE single points on r²SCAN's structures, in the DFT code, 4 runs (156 atoms): 388 to 788 s each on 16 vCPUs (AMD EPYC, Intel Xeon)."]}